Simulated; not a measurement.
{"formula": "Ti4GaC2Bi", "space_group": "P-6m2", "property": "orbital make-up of the electronic states", "method": {"name": "r²SCAN, with Löwdin's projections of the states", "program": "our DFT code", "known_error": "In our tests on 61 crystals, our DFT code and VASP agreed within 0.05 eV on a centre and 1 point on a share nine times in ten, but another choice of orbitals often changes a share by 10 to 60% of itself, and typically moves a centre by 0.1 eV, or by 0.3 for an early metal's d and 0.7 for a metal's p."}, "notes": ["Our DFT code projects the states on free atoms' orbitals, made orthogonal by Löwdin's method, and our own script averages over energy, so counts and shares are approximate.", "A shell's centre is the mean energy of the middle 80% of its filled states, over all its element's atoms, and its marks are the means around their 10% and 90% points. Its count includes its share of the bonds, so a formally empty shell has one too.", "Energies are from the Fermi level, and states are counted down to −17 eV. A shell may have gaps between its marks, so its centre is a mean and needn't be a level. Weight in a distant band can pull a mark far out, and the centre too.", "Densities of states are of both spins, and are converged to about 5%, except beside narrow peaks and in dips. Those at the Fermi level are averaged over about 0.1 eV, so beside a steep edge they take in its tail.", "The rest of the states lies in shells that aren't named, such as most elements' outer s, or in no orbital, as between the atoms. Most metals' empty p shells aren't projected on, so their neighbours' counts and shares take in part of that weight.", "These states are calculated without spin–orbit coupling, which would split Bi 6p."], "structure": {"cell": {"a": 3.179, "c": 13.48}, "sites": [["Ti", "2g", 0, 0, 0.3235], ["Ti", "2h", "1/3", "2/3", 0.1603], ["Ga", "1a", 0, 0, 0], ["C", "2i", "2/3", "1/3", 0.2433], ["Bi", "1d", "1/3", "2/3", 0.5]], "relaxed_in": "r²SCAN", "starting_structure": "a calculated one from the Open Quantum Materials Database"}, "values": {"filled_shells": {"Ti 3d": {"electrons_per_atom": 2.8, "centre_eV": -2.52, "lower_mark_eV": null, "upper_mark_eV": -0.5}, "Ga 4s": {"electrons_per_atom": 1.3, "centre_eV": -5.88, "lower_mark_eV": -8.3, "upper_mark_eV": -3.0}, "Ga 4p": {"electrons_per_atom": 2.3, "centre_eV": -2.36, "lower_mark_eV": null, "upper_mark_eV": -0.9}, "C 2p": {"electrons_per_atom": 3.4, "centre_eV": -3.68, "lower_mark_eV": -5.0, "upper_mark_eV": -2.8}, "Bi 6s": {"electrons_per_atom": 1.7, "centre_eV": -12.1, "lower_mark_eV": -14.7, "upper_mark_eV": -6.5}, "Bi 6p": {"electrons_per_atom": 3.5, "centre_eV": null, "lower_mark_eV": null, "upper_mark_eV": -1.5}}, "states_at_the_fermi_level_per_eV_per_atom": 0.39, "mean_states_per_eV_per_atom_in_ranges_from_the_fermi_level": {"−1.5 to 0 eV": 0.52, "−0.3 to 0 eV": 0.4, "0 to 0.3 eV": 0.56, "0 to 1.5 eV": 0.72}, "shares_at_the_fermi_level_percent": {"Ti 3d": 78, "Bi 6p": 10, "Ga 4p": 5, "C 2p": 2, "Bi 6s": 1, "Ga 4s": 1, "the rest": 3}, "states_at_the_fermi_level_per_eV_per_atom_of_its_element": {"Ti 3d": 0.61, "Ga 4s": 0.02, "Ga 4p": 0.15, "C 2p": 0.037, "Bi 6s": 0.028, "Bi 6p": 0.31}}, "ground_state": {"method": "r²SCAN", "program": "our DFT code", "energy_above_hull_meV_per_atom": 66, "magnetic_order": "none"}, "notes_on_the_results": {"notes": ["Part of Bi 6p lies far down, among the s bands, which pull its lower mark down to −8.6 eV, and can pull its centre too, which comes out at −4.31 eV, so neither is given as a value.", "Part of Ti 3d lies far down, among the s bands, which pull its lower mark down to −6.7 eV, so that isn't given as a value.", "Part of Ga 4p lies far down, among the s bands, which pull its lower mark down to −6.7 eV, so that isn't given as a value.", "Within 1.5 eV of the Fermi level the density of states, per eV and atom and averaged over about 0.1 eV, is highest (1.02) at +0.50 eV. Within 1.5 eV of the Fermi level it is lowest (0.35) at −0.05 eV."]}, "run_times": {"this_property": ["Our DFT code, r²SCAN single point with density of states (8 atoms, 507 k-points, 2,880-point k-mesh for the density of states): 59 s on 4 vCPUs (AMD EPYC)."]}}